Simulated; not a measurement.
{"formula": "BiInO4", "space_group": "P2/c", "property": "lattice thermal conductivity", "of": {"temperature_K": 600}, "method": {"name": "the phonons' Boltzmann equation with three-phonon, four-phonon and isotope scattering, and wave-like tunnelling between branches, on forces from r²SCAN", "program": "The DFT code, phono3py 4.13 and FourPhonon 1.3, with our own scripts for the force constants", "known_error": "In our test of r²SCAN near 300 K on 44 crystals that are bonded in three dimensions, it lay typically 13% above single crystals' measured values and 50% above polycrystals', and one in ten was off by a factor of 2."}, "notes": ["The crystal is taken as perfectly ordered, and any mixing of its elements on one kind of site, as in a solid solution, would usually lower the conductivity, and greatly if their masses differ widely.", "The conductivity is a mean over directions, for the perfect lattice as it is at 0 K, whether or not that survives to this temperature.", "The force constants were fitted to the forces in 118 randomly displaced supercells, without the long-range forces of Born charges, for which the crystal's gap in r²SCAN is too narrow.", "The strongest bonds set the cubic forces' share, which says little of a loosely held atom.", "The carriers' medians are weighted by the heat that each mode carries, and that of the free path needn't be the product of the other two. These medians follow whichever modes still carry the heat, so more scattering can raise them.", "Branches are counted from the lowest at each wavevector.", "The phonons' mesh has 729 wavevectors, and a listed mode's share of the heat is that of all its equivalent wavevectors together. The modes nearest Γ also stand for the longer waves that the mesh misses, so their shares, and those of the lowest frequencies, depend on the mesh.", "Tunnelling between branches is in the conductivity, and is left out of the shares of the heat and of the medians.", "Wavevectors q are in the reciprocal axes of the conventional cell.", "The vibrations are calculated without spin–orbit coupling, which can shift them with such heavy atoms.", "The remaining notes are on the crystal's structure and ground state.", "The gap of an oxide of Zn, Cd, In or tetravalent Sn in r²SCAN is often half the real one."], "structure": {"cell": {"a": 4.947, "b": 5.876, "c": 5.395, "beta": 91.66}, "sites": [["Bi", "2e", 0, 0.1746, 0.25], ["In", "2f", 0.5, 0.6725, 0.25], ["O", "4g", 0.2277, 0.0991, 0.9301], ["O", "4g", 0.2663, 0.3965, 0.4183]], "relaxed_in": "r²SCAN", "starting_structure": "a calculated one from the Open Quantum Materials Database"}, "values": {"conductivity_W_per_m_K": 5.3, "conductivity_by_axis_W_per_m_K": {"a": 5.7, "b": 4.3, "c": 6.0}, "isotopically_pure_conductivity_W_per_m_K": 5.3, "conductivity_in_100_nm_grains_W_per_m_K": 3.9, "conductivity_by_axis_within_one_100_nm_grain_W_per_m_K": {"a": 4.1, "b": 3.2, "c": 4.3}, "frequency_below_which_heat_is_carried_in_100_nm_grains_cm-1": {"50%": 75, "90%": 242}, "percent_of_heat_by_the_lowest_three_branches_in_100_nm_grains": 61, "lattice_thermal_diffusivity_mm2_per_s": 1.8, "isochoric_heat_capacity_MJ_per_m3_K": 2.97, "heat_carriers": {"median_free_path_nm": 25, "median_speed_km_per_s": 2.4, "median_lifetime_ps": 8.9, "percent_of_heat_capacity_that_carries_half_the_heat": 1.1}, "frequency_below_which_heat_is_carried_cm-1": {"50%": 59, "90%": 204}, "percent_of_heat_by_frequency_cm-1": {"0 to 50": 40, "50 to 100": 34, "100 to 150": 11, "150 to 200": 5, "200 to 250": 4, "250 to 300": 2, "over 300": 4}, "percent_of_heat_by_branch": {"1": 25, "2": 23, "3": 24, "4": 4, "5": 2, "6": 3, "7 to 36": 19}, "modes_that_carry_the_most_heat": [{"branch": 3, "at": "q = (0, 0, 1/9)", "equivalent_wavevectors": 2, "frequency_cm-1": 36, "speed_km_per_s": 5.1, "lifetime_ps": 45, "percent_of_heat": 3.2}, {"branch": 3, "at": "q = (1/9, 0, 0)", "equivalent_wavevectors": 2, "frequency_cm-1": 38, "speed_km_per_s": 5.0, "lifetime_ps": 38, "percent_of_heat": 2.8}, {"branch": 3, "at": "q = (0, 1/9, 0)", "equivalent_wavevectors": 2, "frequency_cm-1": 30, "speed_km_per_s": 4.7, "lifetime_ps": 46, "percent_of_heat": 2.4}, {"branch": 2, "at": "q = (0, 0, 1/9)", "equivalent_wavevectors": 2, "frequency_cm-1": 19, "speed_km_per_s": 2.8, "lifetime_ps": 87, "percent_of_heat": 1.9}, {"branch": 3, "at": "q = (0, 1/9, 1/9)", "equivalent_wavevectors": 4, "frequency_cm-1": 45, "speed_km_per_s": 4.7, "lifetime_ps": 19, "percent_of_heat": 1.8}, {"branch": 1, "at": "q = (0, 1/9, 1/9)", "equivalent_wavevectors": 4, "frequency_cm-1": 25, "speed_km_per_s": 2.7, "lifetime_ps": 54, "percent_of_heat": 1.7}, {"branch": 1, "at": "q = (1/9, 0, 0)", "equivalent_wavevectors": 2, "frequency_cm-1": 22, "speed_km_per_s": 2.9, "lifetime_ps": 65, "percent_of_heat": 1.7}, {"branch": 3, "at": "q = (1/9, 1/9, 0)", "equivalent_wavevectors": 4, "frequency_cm-1": 52, "speed_km_per_s": 5.0, "lifetime_ps": 14, "percent_of_heat": 1.6}], "heat_capacity_weighted_anharmonic_linewidth_percent_of_frequency": 2.8, "cubic_forces_at_classical_thermal_displacements_percent_of_harmonic": 22, "four_phonon_percent_of_heat_carrying_phonons_scattering": 8, "tunnelling_percent_of_conductivity": 7}, "ground_state": {"method": "r²SCAN", "program": "dft", "energy_above_hull_meV_per_atom": 28, "magnetic_order": "none"}, "notes_on_the_results": {"notes": ["The conductivity would be 8% higher without four-phonon scattering, and unchanged in the relaxation-time approximation.", "Our own correction for the longest sound waves, which phono3py's mesh samples poorly, gives 12% of the conductivity.", "The grains' walls are taken to scatter every phonon. The conductivity in grains includes 0.38 W/(m K) of tunnelling, which was calculated again with the walls' scattering added to the modes' widths. The values by axis within one grain include tunnelling.", "Tunnelling isn't calculated again for the mean values without four-phonon scattering and with one isotope of each element, but is held at 0.38 W/(m K).", "By the fitted force constants, the lowest optical mode at Γ is 105 cm⁻¹, moving the atoms mostly along b, with 51% of its kinetic energy on Bi and 42% on In; and the lowest mode of the waves that double the cell, at q = (1/2, 1/2, 0), is 61 cm⁻¹, with 67% of its kinetic energy on Bi and 26% on In. A mode can be low because its atoms are heavy, so these shares needn't show which atom is held most loosely.", "A separate calculation of its harmonic spectrum, by frozen waves, found no imaginary mode at its own wavevectors."]}, "run_times": {"this_property": ["Drawing of randomly displaced supercells: 2 s on 4 vCPUs (Intel Xeon).", "r²SCAN single point, 122 runs: from 11 s (36 atoms, 60 k-points) to 89 s (60 atoms, 60 k-points) on 16 vCPUs, summing to 64 min.", "phono3py and FourPhonon, phonon Boltzmann transport with three-phonon scattering and randomly sampled four-phonon processes, after a fit of force constants to given forces (12 atoms, 729 three-phonon q-points): 6.3 min on 16 vCPUs (AMD EPYC).", "Together these used 19 vCPU-hours."]}}